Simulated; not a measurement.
{"formula": "TiCoPtZn", "space_group": "F-43m", "property": "magnetic moments under pressure", "method": {"name": "r²SCAN, from cells of slightly less and more volume with the shape and atoms relaxed, at 0 K", "program": "dft", "known_error": "In our tests of r²SCAN on three strongly magnetic metals, the net moment's fall with pressure was within 12% of the measured one in two of them, but three times too small in YFe₂, and in 29 crystals whose d ln m/d ln V was 1 or more, another meta-GGA found no magnetic order in half, and typically differed by a factor of two in the rest."}, "notes": ["The values leave out spin–orbit coupling.", "The remaining notes are on the crystal's structure and ground state.", "r²SCAN can give a metal moments that are too large, or that the real one lacks, and can choose the wrong order."], "caution": "The crystal's structure or ground state is in some doubt; see the notes after the results.", "values": {"log_moment_slope_with_log_volume": 0.97, "hydrostatic_bulk_modulus_GPa": 184}, "structure": {"cell": {"a": 6.035}, "sites": [["Ti", "4a", 0, 0, 0], ["Co", "4c", 0.25, 0.25, 0.25], ["Pt", "4d", 0.75, 0.75, 0.75], ["Zn", "4b", 0.5, 0.5, 0.5]], "relaxed_in": "r²SCAN", "starting_structure": "a calculated one from the Alexandria database"}, "ground_state": {"method": "r²SCAN", "program": "dft", "energy_above_hull_meV_per_atom": 0, "magnetic_order": "antiferromagnetic"}, "notes_on_the_results": {"notes": ["With 2% less and more volume (steps of 0.02 in ln V), and the shape and atoms relaxed, in the same magnetic order, the pressure changes by +3.85 and −3.50 GPa, which is a bulk modulus of 184 GPa.", "The integral of the spin density's size, which is 0.50 μB per atom, changes by −1.97% when squeezed and by +1.93% when stretched, so d ln m/d ln V is 0.97.", "The remaining notes are on the crystal's structure and ground state.", "The crystal's relaxation moved far from the starting structure.", "The crystal's relaxation began in space group I-4m2 with 4 atoms in the primitive cell, and ended within 0.03 Å of the higher symmetry of space group F-43m."]}, "run_times": {"this_property": ["r²SCAN relaxation in a fixed cell, 5 runs (8 atoms, 768 k-points, spin-polarised, 1 step): 16 to 33 s each on 16 vCPUs, summing to 1.7 min."]}}